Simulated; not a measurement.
{"formula": "PdAg2Zn9", "space_group": "P-1", "property": "plasma frequency and Fermi velocity", "method": {"name": "r²SCAN", "program": "The DFT code and BoltzTraP2 26.3.1", "known_error": "In our tests on 28 metals, its plasma frequencies missed the measured ones by 13% in the median and were mostly too high, most of all in the magnets Fe and FeSn, at 1.7 and 2.6 times the measured."}, "notes": ["BoltzTraP2 interpolated the bands from 12962 irreducible k-points. The sums over the Fermi surface are at 300 K, without spin–orbit coupling. The plasma frequency is Drude's, unscreened. All electrons are taken to have one mean free path λ, which isn't calculated. Correlations that make electrons heavier are left out."], "structure": {"cell": {"a": 4.775, "b": 5.496, "c": 6.822, "alpha": 91.34, "beta": 103.09, "gamma": 90.02}, "sites": [["Pd", "1a", 0, 0, 0], ["Ag", "2i", 0.2932, 0.7442, 0.3443], ["Zn", "1c", 0, 0.5, 0], ["Zn", "2i", 0.2165, 0.004, 0.6734], ["Zn", "2i", 0.2155, 0.5012, 0.6698], ["Zn", "2i", 0.2692, 0.2441, 0.3263], ["Zn", "2i", 0.5009, 0.7535, -0.001]], "relaxed_in": "r²SCAN", "starting_structure": "a calculated one from the Alexandria database"}, "values": {"plasma_frequency_eV": 7.0, "rms_fermi_velocity_1e5_m_per_s": 11.1, "resistivity_times_mean_free_path_1e-16_ohm_m2": 11.7, "lowest_plasma_frequency_eV": 6.44, "highest_plasma_frequency_eV": 7.53, "resistivity_times_mean_free_path_along_best_axis_1e-16_ohm_m2": 10.5, "resistivity_times_mean_free_path_along_worst_axis_1e-16_ohm_m2": 13.3}, "ground_state": {"method": "r²SCAN", "program": "dft", "energy_above_hull_meV_per_atom": 35, "magnetic_order": "none"}, "notes_on_the_results": {"notes": ["The plasma frequency is 7.53 eV at 17° from [011], 6.99 at 4° from [01−1] and 6.44 at 7° from the normal to the bc plane, with a root mean square of 7.00. On their own k-mesh, these sums have 0.22 states per eV and atom at the Fermi level.", "The resistivity times λ is 10.5 × 10⁻¹⁶ Ω m² at 15° from [011], 11.6 at 4° from [01−1] and 13.3 at 4° from the normal to the bc plane, with a harmonic mean of 11.7."]}, "run_times": {"this_property": ["r²SCAN single point with band energies, 19 runs (12 atoms, 240 k-points): from 19 s (bands at 320 k-points) to 50 s (bands at 1,440 k-points) on 16 vCPUs (AMD EPYC), summing to 11 min.", "BoltzTraP2, band interpolation and Boltzmann transport, 3 runs (12 atoms): from 13 s (5 bands, 617 irreducible k-points) to 19 s (6 bands, 1,562 irreducible k-points) on 4 vCPUs (AMD EPYC), summing to 46 s.", "BoltzTraP2, band interpolation and Boltzmann transport, 2 runs (12 atoms, 6 bands): 43 s (4,524 irreducible k-points) and 8.0 min (12,962 irreducible k-points) on 32 vCPUs.", "Together these used 7.7 vCPU-hours."]}}